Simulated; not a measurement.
{"material": "amorphous SiO₂/largely crystalline HfO₂ with an oxide layer of 75% Sm and 25% Ti", "family": "dipole layers between amorphous silica and largely crystalline hafnia", "design": {"dopant": "Ti", "codopant": "Sm", "share": 75}, "added_cations_1e14_per_cm2": {"Sm": 5.44, "Ti": 1.81}, "method": "Learned potentials made this structure. NEP89 quenched the two films, and PET-MAD relaxed them, and then, with every mass set to 25 u, melted the middle of the stack at 5000 K, held it at 3200 K for 4.5 ps, cooled it to 1400 K in 9 ps and then to 100 K, and relaxed it. r²SCAN in our DFT code at 500 eV (PAW, Γ point, dipole correction) then relaxed it for up to 12 steps, towards 0.12 eV/Å. Atoms tagged 0 stayed where the potentials put them, and those tagged 2 moved as one body. The undoped stacks' and crystalline oxides' values were calculated beforehand in our DFT code, with the same PAW files. A threshold shift is the vacuum step of a blank, which is the same stack with a layer of HfO₂, less this stack's. The learned potential is poor for open 4f shells, so it melted Y in place of Sm, and only the DFT relaxation tells the two apart. There Sm is trivalent, with its 4f electrons held in the core, so their levels are left out of the gap.", "check_against_measurements": "This method missed its check: for six elements, differences between mean shifts were 0.32 V off, where 0.25 was allowed and predicting no change gives 0.44. That supports a large change's direction, and not its size. The other quantities are unchecked. No measured shift was compared for Sm. Measured with Ti alone, in other stacks: about +0.25 V for 1 nm of its oxide (Maeng et al., Applied Physics Letters 96, 082905, 2010).", "limits": "There is no silicon channel, gate metal or fixed charge, and the layer was put at the interface by hand. The potentials have no explicit long-range electrostatics. PET-MAD's energies favour large dipoles more than r²SCAN's do, so it probably exaggerates differences between layers. The slab's free faces can set its gap. The melt's height is fixed by an assumed volume for each oxide, which the added thickness mostly repeats.", "note": "This is one small glass. Its step scatters from glass to glass by 0.6 to 1.2 V, depending on the layer, so only the mean of many is a prediction. A state's shares are as our DFT code divides it among the atoms, and another division would give other shares.", "caution": "Some of these results are doubtful; see the notes after them.", "zero_of_the_shifts": "The blank only adds HfO₂ to HfO₂, which should shift nothing, yet its vacuum step lies 0.26 ± 0.05 V from that of the stack with no layer, for an unknown cause. So the zero of these shifts is unsure by about that much, and those from the blank were mostly more negative than the measured ones.", "threshold_shift_of_all_cells_V": {"mean": -0.375, "standard_error": 0.073, "cells": 128, "mean_from_the_stack_with_no_layer": -0.11}, "r2SCAN": {"vacuum_step_hafnia_less_silica_eV": -1.143, "slab_gap_eV": 3.796, "highest_filled_state_shares": {"O": 0.94, "Si": 0.03, "Hf": 0.02, "Sm": 0.01, "Ti": 0.0}, "lowest_empty_state_shares": {"O": 0.22, "Si": 0.0, "Hf": 0.05, "Sm": 0.02, "Ti": 0.71}, "threshold_shift_V": -0.474, "largest_force_left_eV_per_angstrom": 0.081, "dopants": {"Sm": {"effective_coordination_number": 5.58, "oxygen_bond_angstrom": 2.348, "share_of_its_oxygens_on_Si": 0.34, "share_of_its_oxygens_on_Hf": 0.69}, "Ti": {"effective_coordination_number": 4.09, "oxygen_bond_angstrom": 1.834, "share_of_its_oxygens_on_Si": 0.25, "share_of_its_oxygens_on_Hf": 0.38}}, "Si_O_Si_bridges": 42, "oxygens_on_one_Si": 11, "O_O_bonds": 0}, "structure_from_the_learned_potentials": {"cell_angstrom": [10.5, 10.5, 29.0], "elements": "O O O O Si O Si O O O O O Si O O Si Si Si O Si Si O O O Si O Si O O Si O O O Si O O O O O Si Si O O Si O O O O O Si Si O O O O O O Si Si O Si O O O Si Si O O Si O O Si O O Hf Hf O O O O O O O O O Hf Hf O Hf O Hf Hf Hf Hf O O Hf O Hf O O O O O O O O Hf Hf O Hf Hf Hf O O O Hf O O O O O O Hf O Hf O O O O O O Hf Hf O O O Hf O O O O Hf Hf O O Sm O O Sm Ti Sm Ti O O Sm O O O O O Sm O O Sm", "tags": "101100001101111010111001000011101101111100010001011101000000111001010010112112121122211212111222212212111212222211222221211211111212212111122212111111111111111111111", "positions_angstrom": [[4.786, 8.554, 9.495], [8.443, 6.073, 7.644], [7.816, 5.078, 10.039], [6.577, 8.217, 11.526], [9.724, 2.888, 8.126], [2.887, 0.908, 7.83], [4.263, 3.494, 6.798], [10.034, 6.24, 5.634], [0.75, 9.225, 9.938], [1.376, 10.396, 12.128], [4.219, 4.968, 6.131], [9.847, 6.592, 10.119], [3.502, 1.815, 9.065], [5.454, 6.059, 9.832], [9.08, 6.14, 12.779], [7.697, 0.242, 5.655], [3.023, 2.876, 11.763], [8.454, 5.959, 6.011], [7.089, 1.56, 11.267], [2.714, 6.047, 11.829], [6.334, 4.99, 10.68], [3.634, 6.554, 7.993], [2.22, 6.694, 5.828], [9.338, 0.109, 11.184], [1.938, 1.7, 6.744], [7.77, 4.581, 5.421], [6.352, 8.117, 5.915], [4.83, 7.526, 5.771], [6.968, 5.518, 18.838], [5.621, 2.132, 10.834], [6.255, 4.972, 16.336], [3.028, 2.708, 6.042], [8.899, 8.804, 8.775], [9.013, 5.598, 9.128], [8.655, 2.882, 6.938], [8.983, 1.854, 9.267], [6.188, 4.997, 12.25], [5.85, 3.529, 10.13], [2.556, 2.123, 10.372], [8.253, 0.912, 10.365], [7.491, 9.409, 8.298], [9.236, 10.458, 5.212], [0.541, 7.594, 7.729], [0.19, 9.675, 11.415], [6.641, 9.567, 5.183], [3.904, 3.24, 8.39], [10.012, 4.357, 8.76], [6.976, 10.108, 9.725], [6.643, 8.289, 7.498], [4.222, 6.993, 9.436], [7.471, 5.551, 17.245], [4.871, 9.955, 11.853], [7.672, 0.173, 7.289], [1.123, 6.167, 12.072], [0.144, 10.117, 7.497], [0.609, 8.67, 5.328], [5.844, 3.1, 6.627], [0.024, 8.908, 8.577], [0.727, 7.261, 6.129], [7.322, 1.73, 5.103], [10.132, 6.72, 11.752], [2.989, 4.443, 11.545], [2.99, 6.863, 10.448], [1.306, 0.767, 5.572], [0.179, 10.134, 5.866], [5.674, 9.226, 10.664], [0.671, 2.4, 7.544], [10.13, 8.34, 12.162], [3.73, 6.478, 6.395], [7.495, 7.1, 5.369], [4.88, 1.19, 9.692], [7.357, 3.101, 6.01], [4.006, 6.758, 15.661], [3.373, 1.385, 15.747], [7.427, 7.149, 23.469], [1.136, 3.36, 19.819], [7.39, 8.531, 19.198], [8.575, 1.899, 23.897], [0.344, 3.521, 18.099], [8.901, 3.651, 22.084], [7.157, 2.583, 18.789], [10.096, 8.777, 20.235], [3.324, 5.396, 23.894], [0.927, 3.646, 21.891], [0.888, 8.899, 23.849], [0.446, 0.036, 19.672], [8.98, 8.678, 17.935], [8.576, 8.897, 23.897], [5.762, 3.684, 19.704], [6.175, 3.651, 21.884], [0.276, 5.47, 17.144], [1.7, 0.116, 16.382], [1.133, 7.237, 19.752], [7.427, 3.649, 23.47], [3.33, 8.903, 23.893], [6.134, 8.901, 23.838], [4.766, 8.901, 22.363], [2.112, 9.111, 19.817], [10.018, 8.9, 22.375], [3.329, 1.9, 23.893], [1.825, 9.633, 14.81], [3.646, 3.649, 22.076], [10.44, 6.339, 15.502], [2.292, 2.429, 13.15], [6.601, 7.322, 14.206], [3.651, 7.15, 22.084], [0.443, 9.861, 17.777], [4.766, 1.901, 22.363], [7.43, 0.148, 23.47], [0.885, 1.901, 23.851], [10.018, 1.9, 22.376], [2.18, 3.648, 23.474], [3.653, 10.468, 19.301], [6.388, 9.41, 16.496], [8.899, 7.152, 22.078], [6.13, 5.4, 23.841], [2.18, 7.149, 23.474], [6.177, 7.148, 21.882], [0.929, 7.152, 21.89], [4.9, 5.471, 20.319], [3.65, 0.152, 22.077], [4.162, 3.87, 15.354], [2.121, 1.374, 19.338], [2.184, 0.149, 23.475], [8.829, 0.251, 18.685], [3.727, 5.414, 17.095], [2.171, 6.082, 18.348], [10.24, 1.984, 20.236], [1.955, 4.614, 16.273], [0.882, 5.404, 23.842], [4.808, 7.179, 17.993], [8.572, 5.402, 23.893], [4.763, 5.399, 22.365], [2.295, 2.968, 15.136], [6.134, 1.902, 23.837], [4.931, 9.065, 20.2], [0.366, 5.308, 20.235], [5.918, 7.196, 19.629], [3.234, 9.615, 17.419], [8.902, 0.149, 22.084], [0.928, 0.148, 21.894], [6.177, 0.149, 21.884], [4.571, 8.54, 16.353], [10.014, 5.403, 22.369], [7.992, 7.055, 16.855], [7.381, 9.909, 13.765], [5.271, 5.523, 14.108], [4.92, 1.884, 20.316], [8.801, 4.583, 17.118], [6.789, 0.29, 19.612], [7.558, 10.332, 15.528], [3.1, 0.009, 13.302], [6.051, 8.759, 13.282], [7.447, 1.6, 16.057], [5.172, 0.633, 18.154], [8.905, 7.37, 14.532], [4.551, 2.274, 12.065], [4.634, 9.294, 14.427], [3.695, 6.514, 12.977], [9.035, 9.371, 15.967], [0.77, 1.881, 15.925], [8.997, 2.354, 17.583], [4.451, 3.76, 18.169], [10.292, 7.166, 18.253], [5.33, 2.345, 16.667]]}, "structure_after_r2SCAN": {"cell_angstrom": [10.5, 10.5, 29.0], "elements": "O O O O Si O Si O O O O O Si O O Si Si Si O Si Si O O O Si O Si O O Si O O O Si O O O O O Si Si O O Si O O O O O Si Si O O O O O O Si Si O Si O O O Si Si O O Si O O Si O O Hf Hf O O O O O O O O O Hf Hf O Hf O Hf Hf Hf Hf O O Hf O Hf O O O O O O O O Hf Hf O Hf Hf Hf O O O Hf O O O O O O Hf O Hf O O O O O O Hf Hf O O O Hf O O O O Hf Hf O O Sm O O Sm Ti Sm Ti O O Sm O O O O O Sm O O Sm", "tags": "101100001101111010111001000011101101111100010001011101000000111001010010112112121122211212111222212212111212222211222221211211111212212111122212111111111111111111111", "positions_angstrom": [[4.823, 8.564, 9.492], [8.443, 6.073, 7.644], [7.833, 5.135, 10.017], [6.618, 8.193, 11.524], [9.724, 2.888, 8.126], [2.887, 0.908, 7.83], [4.263, 3.494, 6.798], [10.034, 6.24, 5.634], [0.765, 9.248, 9.925], [1.36, 10.48, 12.125], [4.219, 4.968, 6.131], [9.894, 6.614, 10.076], [3.504, 1.816, 9.059], [5.429, 6.047, 9.815], [9.108, 6.142, 12.717], [7.697, 0.242, 5.655], [3.066, 2.958, 11.717], [8.454, 5.959, 6.011], [7.108, 1.573, 11.239], [2.742, 6.077, 11.784], [6.348, 4.976, 10.612], [3.634, 6.554, 7.993], [2.22, 6.694, 5.828], [9.331, 0.078, 11.175], [1.938, 1.7, 6.744], [7.77, 4.581, 5.421], [6.352, 8.117, 5.915], [4.83, 7.526, 5.771], [7.134, 5.644, 18.842], [5.653, 2.148, 10.775], [6.426, 5.057, 16.35], [3.028, 2.708, 6.042], [8.899, 8.803, 8.772], [9.039, 5.615, 9.113], [8.655, 2.882, 6.938], [9.009, 1.848, 9.265], [6.228, 4.928, 12.176], [5.918, 3.514, 10.02], [2.573, 2.14, 10.37], [8.27, 0.907, 10.354], [7.491, 9.409, 8.298], [9.236, 10.458, 5.212], [0.541, 7.594, 7.729], [0.219, 9.696, 11.405], [6.641, 9.567, 5.183], [3.904, 3.24, 8.39], [10.012, 4.357, 8.76], [6.995, 10.108, 9.725], [6.643, 8.289, 7.498], [4.226, 7.016, 9.426], [7.636, 5.671, 17.248], [4.984, 10.01, 11.834], [7.672, 0.173, 7.289], [1.149, 6.115, 12.027], [0.144, 10.117, 7.497], [0.609, 8.67, 5.328], [5.844, 3.1, 6.627], [0.024, 8.908, 8.577], [0.727, 7.261, 6.129], [7.322, 1.73, 5.103], [10.176, 6.706, 11.706], [3.084, 4.508, 11.4], [2.992, 6.96, 10.44], [1.306, 0.767, 5.572], [0.179, 10.134, 5.866], [5.727, 9.208, 10.665], [0.671, 2.4, 7.544], [10.22, 8.328, 12.144], [3.73, 6.478, 6.395], [7.495, 7.1, 5.369], [4.891, 1.194, 9.659], [7.357, 3.101, 6.01], [4.134, 6.898, 15.668], [3.446, 1.451, 15.61], [7.594, 7.289, 23.465], [1.305, 3.473, 19.822], [7.56, 8.617, 19.197], [8.742, 2.039, 23.892], [0.586, 3.683, 18.089], [9.068, 3.79, 22.08], [7.234, 2.72, 18.638], [10.252, 8.902, 20.228], [3.491, 5.535, 23.89], [1.094, 3.786, 21.887], [1.055, 9.038, 23.845], [0.585, 0.167, 19.674], [9.133, 8.794, 17.939], [8.743, 9.037, 23.893], [5.914, 3.827, 19.676], [6.342, 3.791, 21.88], [0.431, 5.611, 17.142], [1.831, 0.197, 16.353], [1.282, 7.365, 19.746], [7.594, 3.789, 23.466], [3.497, 9.042, 23.889], [6.301, 9.04, 23.834], [4.933, 9.041, 22.359], [2.266, 9.238, 19.814], [10.185, 9.039, 22.37], [3.496, 2.039, 23.889], [1.888, 9.674, 14.808], [3.813, 3.789, 22.072], [10.603, 6.402, 15.462], [2.344, 2.602, 13.13], [6.708, 7.407, 14.209], [3.818, 7.29, 22.08], [0.615, 9.996, 17.79], [4.933, 2.041, 22.359], [7.597, 0.288, 23.466], [1.052, 2.04, 23.847], [10.185, 2.04, 22.372], [2.347, 3.788, 23.47], [3.776, 10.579, 19.294], [6.585, 9.523, 16.512], [9.066, 7.292, 22.074], [6.297, 5.54, 23.837], [2.347, 7.289, 23.47], [6.344, 7.288, 21.878], [1.096, 7.292, 21.886], [5.057, 5.609, 20.318], [3.817, 0.292, 22.073], [4.257, 3.959, 15.372], [2.276, 1.509, 19.344], [2.352, 0.288, 23.471], [9.019, 0.357, 18.691], [3.847, 5.55, 17.097], [2.335, 6.25, 18.338], [10.384, 2.132, 20.216], [2.1, 4.744, 16.269], [1.049, 5.543, 23.838], [4.983, 7.311, 17.987], [8.739, 5.542, 23.889], [4.93, 5.538, 22.361], [2.384, 3.089, 15.135], [6.301, 2.042, 23.833], [5.086, 9.191, 20.192], [0.528, 5.442, 20.228], [6.075, 7.322, 19.634], [3.364, 9.713, 17.386], [9.07, 0.289, 22.08], [1.095, 0.288, 21.89], [6.344, 0.288, 21.88], [4.747, 8.656, 16.375], [10.181, 5.542, 22.365], [8.142, 7.178, 16.846], [7.594, 9.906, 13.725], [5.372, 5.564, 14.079], [5.082, 2.033, 20.304], [8.982, 4.727, 17.131], [6.934, 0.419, 19.608], [7.735, 10.415, 15.489], [3.192, 0.139, 13.293], [6.183, 8.84, 13.287], [7.649, 1.684, 15.945], [5.262, 0.716, 18.114], [9.071, 7.517, 14.464], [4.587, 2.326, 12.01], [4.8, 9.402, 14.434], [3.693, 6.536, 12.958], [9.231, 9.542, 15.987], [0.871, 1.991, 15.946], [9.255, 2.418, 17.485], [4.57, 3.916, 18.192], [10.457, 7.305, 18.234], [5.544, 2.468, 16.65]]}, "notes_on_the_results": {"known_limit": "Where our DFT code holds a lanthanide's 4f shell in the core, it uses pslibrary's PAW files with an added f projector. That projector was set by agreement with VASP, so a repeat in VASP isn't wholly independent. "}, "run_times": ["melt and quench of 2 cells with the learned potential PET-MAD, 64 runs (165 atoms): 2,816 to 5,030 s each on 4 vCPUs (AMD EPYC, Intel Xeon).", "r²SCAN relaxation in our DFT code, 128 runs (165 atoms): 167 to 1,316 s each on 16 vCPUs (AMD EPYC, Intel Xeon).", "HSE06 single point in our DFT code, 4 runs (165 atoms): 504 to 948 s each on 16 vCPUs (AMD EPYC, Intel Xeon)."]}